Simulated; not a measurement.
{"formula": "K3B6O10Cl", "space_group": "R3m", "property": "second-order optical susceptibility", "method": {"name": "r²SCAN perturbation theory to third order, for the electrons at low frequency with the ions held", "program": "The DFT code, with our own scripts for the figures over directions", "known_error": "In our tests on 17 crystals with gaps over 1.5 eV in r²SCAN, a main entry was typically 15% from the one measured with infrared light and at worst 3 times it, in NaNO₂, and small entries were far rougher."}, "notes": ["The response has local fields but no excitons, and keeps r²SCAN's own gap, which is about 6.1 eV on its k-mesh, though a mesh can miss the band edges.", "d is half of χ⁽²⁾, in Voigt's notation with x along a and z along c. Symmetry, and Kleinman's at low frequency, gives the entries that aren't listed, and all change sign in the inverted crystal.", "A powder's d is Kurtz and Perry's root mean square over orientations, which ignores phase matching. The largest d is a size, without its sign.", "Miller's ratio is the powder's d over the cube of the mean linear susceptibility.", "The remaining notes are on the crystal's structure and ground state.", "The gap in r²SCAN is typically 20 to 30% too narrow, by our tests."], "values": {"powder_d_pm_per_V": 0.75, "largest_d_with_pump_and_harmonic_polarised_alike_pm_per_V": 1.06, "light_polarised_for_that_d": "at θ = 87° from z and φ = 30° from x", "d_pm_per_V": {"d22": 1.05, "d33": 0.41, "d31": -0.06}, "refractive_indices_for_light_polarised": {"across c": 1.568, "along c": 1.521}, "miller_ratio_pm_per_V": 0.266}, "structure": {"cell": {"a": 10.073, "c": 8.86}, "sites": [["K", "9b", 0.1538, 0.8462, 0], ["B", "9b", 0.1506, 0.8494, 0.5538], ["B", "9b", 0.246, 0.754, 0.3354], ["O", "3a", 0, 0, 0.6601], ["O", "9b", 0.2228, 0.7772, 0.4925], ["O", "18c", 0.0994, 0.4319, 0.257], ["Cl", "3a", 0, 0, 0.2098]], "relaxed_in": "r²SCAN", "starting_structure": "a measured one from the Crystallography Open Database"}, "ground_state": {"method": "r²SCAN", "program": "dft", "energy_above_hull_meV_per_atom": 0, "magnetic_order": "none"}, "run_times": {"this_property": ["r²SCAN DFPT Raman tensors and χ⁽²⁾ with their ground state (20 atoms, 3×3×3 k-mesh, further k-points of its own for the field's response): 22 s on 16 vCPUs (AMD EPYC)."]}}